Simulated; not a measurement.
{"formula": "La3AgSnSe7", "space_group": "P6_3", "property": "spin–orbit splittings at the band edges", "method": {"name": "r²SCAN with spin–orbit coupling", "program": "dft", "known_error": "In our tests on 11 semiconductors with no atom heavier than tellurium, r²SCAN's split-off energies were typically 5% under the measured ones (in Carrier and Wei, arXiv:cond-mat/0403409), while its gaps are usually too narrow, and its spin splittings have had only one test against measurement (Sakano et al., arXiv:1205.3005)."}, "notes": ["The bands, and so the gap, were made self-consistent with spin–orbit coupling, with no atom moved.", "Coordinates of k are in the reciprocal axes of the conventional cell.", "The remaining notes are on the crystal's structure and ground state.", "r²SCAN+rVV10 puts Cu's and Ag's filled d levels too high, so such a compound's gap is typically 0.6 to 1.1 eV too narrow, and can close."], "structure": {"cell": {"a": 10.839, "c": 6.26}, "sites": [["Ag", "2a", 0, 0, 0], ["La", "6c", 0.1347, 0.3576, 0.4409], ["Sn", "2b", "1/3", "2/3", 0.8586], ["Se", "2b", "1/3", "2/3", 0.2558], ["Se", "6c", 0.0886, 0.5734, 0.6914], ["Se", "6c", 0.1037, 0.2691, 0.9628]], "relaxed_in": "r²SCAN+rVV10", "starting_structure": "a calculated one from the Materials Project"}, "values": {"r²SCAN_gap_without_the_coupling_eV": 1.73, "r²SCAN_gap_with_the_coupling_eV": 1.63, "valence_top_at": "near k = (0.04, 0, 0)", "conduction_bottom_at": "near k = (0, 0, 0.33)", "valence_split_off_energy_eV": 0.34, "valence_spin_splitting_meV": 12, "valence_spin_splitting_coefficient_α_eV_Å": 0.22, "conduction_spin_splitting_meV": 3}, "ground_state": {"method": "r²SCAN+rVV10", "program": "dft", "energy_above_hull_meV_per_atom": 0, "magnetic_order": "none"}, "notes_on_the_results": {"notes": ["Without the coupling, the valence edge at Γ has three levels within 103 meV. With it, the second pair of levels there lies 83 meV lower than the first, and the third 394 meV lower. That fits one threefold level which the crystal field has split, with a split-off energy of 343 meV, though the levels' orbitals weren't examined.", "Without the coupling, the conduction edge isn't a threefold level that lies clear of the other bands, so it gets no split-off energy.", "Spins at the valence edge: the band's two branches lie 12 meV apart. The edge lies 0.028 Å⁻¹ from Γ, where time reversal makes them meet, and 2.8 meV higher than the band there. Near Γ they part by 2αk, with a linear coefficient α of 0.22 eV Å across [0 0 1] and 0.18 along it. The spins mix Rashba's pattern with a radial one. Their component along any one axis makes up at most 43% of their squared length, with each direction of k weighted by its splitting squared. But the spin–orbit field that splits the branches keeps less to one axis than the spins do, since they follow it more fully along some axes than along others. The field's share, which is the largest α² over the sum of α² along α's three principal axes, is 37%, and counts as the overall share. Rashba's pattern makes up 36% of the spins' squared length, with the same weights.", "Spins at the conduction edge: the band's two branches lie 2.7 meV apart. The edge lies 0.167 Å⁻¹ from A, where time reversal makes them meet, and 250 meV lower than the band there. That is more than the splitting, so the edge has been moved by something else, and no linear coefficient describes it."]}, "run_times": {"this_property": ["r²SCAN single point (24 atoms, 36 k-points): 60 s on 4 vCPUs (AMD EPYC).", "r²SCAN single point (24 atoms, 96 k-points): 24 s on 16 vCPUs (AMD EPYC).", "r²SCAN single point with band energies, 2 runs (24 atoms, 36 k-points): 30 s (bands at 15 k-points) and 45 s (bands at 37 k-points) on 16 vCPUs (AMD EPYC).", "r²SCAN+SOC single point with band energies (24 atoms, 36 k-points, with a search for the band edges over many further k-points): 3.1 min on 16 vCPUs (AMD EPYC).", "Together these used 81 vCPU-minutes."]}}